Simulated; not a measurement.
{"formula": "Ag1.875Cu1.125PS4", "space_group": "Pmn2_1", "property": "random alloy", "of": {"alloy": "(Ag1-xCux)3PS4", "x": 0.375}, "method": {"name": "r²SCAN on a special quasirandom cell of 128 atoms, at 0 K and without the entropy of mixing; the gap is HSE06's without spin–orbit coupling, self-consistent on one k-point, plus what a dense mesh adds in the end members, and with degenerate band edges averaged", "program": "The DFT code, and icet 4.0 for the arrangement", "known_error": "In our tests on 80 compounds of Cu or Ag, HSE06 missed the measured gap by 0.35 eV on average, and was usually too narrow; in 15 alloys, mostly of tetrahedral semiconductors, its bowing was 0.2 eV off on average."}, "notes": ["A point with no name holds a band edge of an end member, and in the alloy may lie on a valley's slope.", "The distances are means over each shared site's 4 nearest atoms.", "Cu is spread evenly over 2 kinds of site, though real atoms may prefer one.", "The formation energy is relative to fcc Ag, fcc Cu, black P (measured enthalpies usually start from red P or else from white P, which lies higher) and orthorhombic S₈.", "Coordinates of k are in the reciprocal axes of the conventional cell."], "caution": "Some of these results are doubtful; see the notes after them.", "structure": {"cell": {"a": 7.516, "b": 6.606, "c": 6.351}, "sites": [[{"Ag": 0.625, "Cu": 0.375}, "2a", 0, 0.1484, 0], [{"Ag": 0.625, "Cu": 0.375}, "4b", 0.2391, 0.3125, 0.472], ["P", "2a", 0, 0.8164, 0.4907], ["S", "2a", 0, 0.1058, 0.613], ["S", "2a", 0, 0.8129, 0.1669], ["S", "4b", 0.2252, 0.6657, 0.5966]], "relaxed_in": "r²SCAN", "starting_structure": "one between the relaxed Ag3PS4 and Cu3PS4, both begun in the structure of Ag3PS4, which is a measured one from the Crystallography Open Database"}, "values": {"band_gap_eV": 2.31, "band_gap_with_spin_orbit_eV": 2.3, "gap_type": null, "valence_top_at": "Γ", "conduction_bottom_at": "Γ", "gaps_to_the_conduction_edge_at_other_points_eV": {"near k = (0, 0, 0.4)": 2.55}, "bowing_at_this_x_eV": -0.11, "end_members_gaps_in_this_structure_eV": {"Ag3PS4": 2.24, "Cu3PS4": 2.25}, "mixing_energy_meV_per_atom": 16.6, "interaction_parameter_eV_per_shared_site": 0.189, "formation_energy_eV_per_atom": -0.289, "density_g_per_cm3": 4.56, "volume_Å3_per_atom": 19.71, "volume_above_vegards_law_percent": -0.4, "mean_nearest_neighbour_distances_Å": {"Ag–S": 2.55, "Cu–S": 2.32}}, "ground_state": {"method": "r²SCAN", "program": "dft", "energy_above_hull_meV_per_atom": 17}, "notes_on_the_results": {"notes": ["The direct and indirect gaps are too close to tell which is the smaller.", "The bowing is of the gap at Γ, which is 2.24 eV in Ag3PS4 and 2.35 in Cu3PS4.", "The structure is the supercell's average, in Ag3PS4's symmetry, and the atoms lie up to 0.43 Å from its sites. A learned potential took the relaxation's first steps, and DFT finished it."]}, "run_times": {"this_property": ["r²SCAN single point, 3 runs (16 atoms): from 16 s (36 k-points, spin-polarised) to 82 s (120 k-points) on 4 vCPUs, summing to 1.9 min.", "r²SCAN relaxation, 2 runs (16 atoms): 61 s (3×3×3 k-mesh, 6 steps) and 1.9 min (36 k-points, 9 steps) on 4 vCPUs (Intel Xeon).", "r²SCAN single point with band energies (16 atoms, 36 k-points, bands at 55 k-points): 20 s on 16 vCPUs (AMD EPYC).", "r²SCAN single point with band energies (16 atoms, 36 k-points, bands at 4 k-points): 23 s on 4 vCPUs (Intel Xeon).", "The learned potential PET-MAD, first guess at the structure, which DFT may not use (16 atoms): 13 s on 4 vCPUs (Intel Xeon).", "r²SCAN single point, 5 runs (16 atoms): from 23 s (36 k-points, spin-polarised) to 33 s (64 k-points) on 4 vCPUs (AMD EPYC), summing to 2.2 min.", "r²SCAN relaxation, 2 runs (16 atoms): 20 s (36 k-points, 4 steps) and 23 s (24 k-points, 6 steps) on 4 vCPUs (AMD EPYC).", "r²SCAN relaxation (128 atoms, 2×2×2 k-mesh, 8 steps): 3.9 min on 16 vCPUs (AMD EPYC).", "r²SCAN single point with band energies, 2 runs: 14 s (16 atoms, 36 k-points, bands at 73 k-points) and 42 s (128 atoms, 1 k-point, bands at 3 k-points) on 16 vCPUs (AMD EPYC).", "r²SCAN single point with band energies, 3 runs (16 atoms): from 10 s (8 k-points, bands at 3 k-points) to 21 s (36 k-points, bands at 27 k-points) on 4 vCPUs (AMD EPYC), summing to 43 s.", "The learned potential PET-MAD, relaxations of the shaken end members, with the choice of their supercell (128 atoms): 1.9 min on 4 vCPUs (AMD EPYC).", "HSE06 single point with band energies, 4 runs (16 atoms, bands at 3 k-points): from 29 s to 36 s (both of those: 8 k-points) on 16 vCPUs (AMD EPYC), summing to 2.2 min.", "icet and the learned potential PET-MAD, search for a special quasirandom structure, and its relaxation to start DFT from (128 atoms): 1.8 min on 4 vCPUs (Intel Xeon).", "r²SCAN+SOC single point with band energies, 2 runs (16 atoms, 8 k-points, bands at 3 k-points): 34 to 36 s each on 4 vCPUs (AMD EPYC).", "HSE06 single point with unfolded bands (128 atoms, 1 k-point, bands at 3 k-points): 62 min on 32 vCPUs (AMD EPYC).", "Together these used 36 vCPU-hours.", "Its runs, timed or not, include those on its pure end members."]}}